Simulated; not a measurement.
{"formula": "CoIr3", "space_group": "R-3m", "property": "orbital make-up of the electronic states", "method": {"name": "r²SCAN, with Löwdin's projections of the states", "program": "our DFT code", "known_error": "In our tests on 61 crystals, our DFT code and VASP agreed within 0.05 eV on a centre and 1 point on a share nine times in ten, but another choice of orbitals often changes a share by 10 to 60% of itself, and typically moves a centre by 0.1 eV, or by 0.3 for an early metal's d and 0.7 for a metal's p."}, "notes": ["Our DFT code projects the states on free atoms' orbitals, made orthogonal by Löwdin's method, and our own script averages over energy, so counts and shares are approximate.", "A shell's centre is the mean energy of the middle 80% of its filled states, over all its element's atoms, and its marks are the means around their 10% and 90% points. Its count includes its share of the bonds, so a formally empty shell has one too.", "Energies are from the Fermi level, and states are counted down to −12 eV. A shell may have gaps between its marks, so its centre is a mean and needn't be a level. Weight in a distant band can pull a mark far out, and the centre too.", "Densities of states are of both spins, and are converged to about 5%, except beside narrow peaks and in dips. Those at the Fermi level are averaged over about 0.1 eV, so beside a steep edge they take in its tail.", "The rest of the states lies in shells that aren't named, such as most elements' outer s, or in no orbital, as between the atoms. Most metals' empty p shells aren't projected on, so their neighbours' counts and shares take in part of that weight.", "These states are calculated without spin–orbit coupling, which would split Ir 5d.", "The remaining notes are on the crystal's structure and ground state.", "r²SCAN puts the magnetic metals Cr, Fe and Co too low in energy beside many of their compounds, so one that has been made can seem unstable, most of all where that element is among its competing phases.", "r²SCAN can give a metal moments that are too large, or that the real one lacks, and can choose the wrong order."], "caution": "The crystal's structure or ground state is in some doubt; see the notes after the results.", "values": {"filled_shells": {"Co 3d": {"electrons_per_atom": 7.7, "centre_eV": -2.65, "lower_mark_eV": -4.9, "upper_mark_eV": -0.6}, "Ir 5d": {"electrons_per_atom": 7.9, "centre_eV": -3.9, "lower_mark_eV": -6.9, "upper_mark_eV": -0.9}}, "states_at_the_fermi_level_per_eV_per_atom": 0.91, "mean_states_per_eV_per_atom_in_ranges_from_the_fermi_level": {"−1.5 to 0 eV": 1.09, "−0.3 to 0 eV": 0.96, "0 to 0.3 eV": 0.96, "0 to 1.5 eV": 1.06}, "shares_at_the_fermi_level_percent": {"Ir 5d": 64, "Co 3d": 30, "the rest": 6}, "states_at_the_fermi_level_per_eV_per_atom_of_its_element": {"Co 3d": 1.1, "Ir 5d": 0.77}}, "structure": {"cell": {"a": 2.689, "c": 25.881}, "sites": [["Co", "3a", 0, 0, 0], ["Ir", "3b", 0, 0, 0.5], ["Ir", "6c", 0, 0, 0.2534]], "relaxed_in": "r²SCAN", "starting_structure": "a calculated one from the Alexandria database"}, "ground_state": {"method": "r²SCAN", "program": "our DFT code", "energy_above_hull_meV_per_atom": 31, "magnetic_order": "ferromagnetic", "kind_of_order_is_decided_in_this_method": false}, "notes_on_the_results": {"notes": ["Within 1.5 eV of the Fermi level the density of states, per eV and atom and averaged over about 0.1 eV, is highest (1.51) at −1.30 eV. Within 1.5 eV of the Fermi level it is lowest (0.67) at the upper end of that range.", "The remaining notes are on the crystal's structure and ground state.", "Another structure of this formula, one built by analogy with a form of NiIr₃, in space group I4/mmm, lies 29 meV per atom below the crystal.", "The magnetic order is undecided, since the lowest states are too close to rank with confidence."]}, "run_times": {"this_property": ["Our DFT code, r²SCAN single point with density of states (4 atoms, 15×15×15 k-mesh, 28×28×28 k-mesh for the density of states, spin-polarised): 80 s on 16 vCPUs (Intel Xeon)."]}}